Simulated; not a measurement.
{"formula": "K3MnCrO8", "space_group": "R3m", "property": "point defect", "of": {"defect": "interstitial Cr"}, "method": {"name": "HSE06 supercell at one k-point, with the atoms held where r²SCAN left them after a search in PBEsol, and corrected for its size", "program": "VASP 6.6.1, with our DFT code for the band gap and the permittivities, and pydefect 0.10.1 for the correction"}, "notes": ["Charges from +4 to 0 were calculated, in a supercell of 52 atoms whose images lie 9.7 Å apart. There, at one mean-value k-point, away from Γ, VASP relaxed 20 defect structures with PBEsol, and then, with r²SCAN, the best at each charge that the defect held. A relaxation stops, often at its first step in the second functional, once it is predicted to gain under 4 meV more in the first or 8 meV in the second, and that gain is counted. One that runs out of steps may have up to 50 meV left. The size correction (after Kumagai and Oba) uses a static permittivity of 5.7 to 8.5 by axis.", "VASP then ran HSE06 on five of the defect's structures and on the perfect cell, with the atoms held. Those are the states that were stable in r²SCAN or might become so, with any other spin that lay lowest in PBEsol but that neither of the two could hold, and the hybrid hasn't tested any other charge. The valence-band top is the perfect cell's highest level, moved by r²SCAN's step from its k-point to the true top, and the gap of 2.1 eV is HSE06's by our DFT code.", "Only its likeliest places were calculated, so a lower one may have been missed. Only the nearest neighbours are listed, so longer bonds may be left out."], "caution": "Some of these results are doubtful; see the notes after them.", "values": {"host_band_gap_eV": 2.05, "stable_charges": null, "transition_levels": [{"charges": "+2/+1", "above_valence_band_eV": null, "below_conduction_band_eV": null}, {"charges": "+1/0", "above_valence_band_eV": null, "below_conduction_band_eV": null}]}, "structure": {"cell": {"a": 5.755, "c": 21.16}, "sites": [["K", "3a", 0, 0, 0], ["K", "3a", 0, 0, 0.1935], ["K", "3a", 0, 0, 0.4054], ["Mn", "3a", 0, 0, 0.6066], ["Cr", "3a", 0, 0, 0.7921], ["O", "3a", 0, 0, 0.5316], ["O", "3a", 0, 0, 0.8696], ["O", "9b", 0.1547, 0.8453, 0.7653], ["O", "9b", 0.1821, 0.8179, 0.2984]], "relaxed_in": "r²SCAN", "starting_structure": "a calculated one from the Materials Project"}, "ground_state": {"method": "r²SCAN", "program": "our DFT code", "energy_above_hull_meV_per_atom": 8, "magnetic_order": "none"}, "notes_on_the_results": {"notes": ["As the Fermi level rises through the gap, the defect's charge seems to go from +2 to +1, then 0. (+2/+1) isn't settled, and came out 0.37 eV above the valence-band top and 1.68 eV below the conduction-band bottom. (+1/0) isn't settled, and came out 1.10 eV above the valence-band top and 0.95 eV below the conduction-band bottom. No negative state was found to be stable in the gap.", "Counting from the valence-band top, the study from r²SCAN's energies, in the same gap, has (+2/+1) at 0.59 eV; (+1/0) not settled.", "At a charge of +2, with two unpaired electrons and 83% of the atoms' spin on one Cr and one Mn, it has 5 O at 1.85 to 1.96 Å, and 2 O atoms have moved 0.8 to 1.0 Å towards it. At a charge of +1, with five unpaired electrons and 72% of the atoms' spin on one Cr and one Mn, it has 5 O at 1.86 to 1.97 Å, and one O atom has moved 1.0 Å towards it. At a charge of 0, with two unpaired electrons and 88% of the atoms' spin on one Cr and two Mn, it has 5 O at 1.84 to 1.91 Å, and one O atom has moved 1.1 Å towards it.", "At a charge of 0, HSE06 leaves a force of 1.7 eV/Å, net of any in the perfect cell, on an atom, so that state might gain up to some tenths of an eV by relaxing.", "Where Cr has a partly filled d or f shell, its levels are less sure, since its structures and spins come from semilocal functionals, and a hybrid too can misplace such a shell. At a charge of 0 the host's own atoms have taken moments in the hybrid, which the runs without spin lack. That can make it far too stable, so these levels and energies can't be trusted. No run was made at a negative charge, since the search stops where PBEsol shows no level of the defect's own for more electrons, so such a state isn't ruled out.", "These further numbers aren't settled. A state at a charge of +4 isn't counted, since a carrier is held only weakly or loosely, and a distortion that wasn't calculated might trap it. If it is counted, then by HSE06's own states, at +4, +2, +1 and 0, the uncounted state at a charge of +4 misses being stable by 1.70 eV.", "In r²SCAN another spin lay about as low at a charge of +2. The hybrid may not have been run with that spin, so such a charge may be more stable than it seems here.", "The remaining notes are on the crystal's structure and ground state.", "At its size, the gap in r²SCAN is typically 20 to 40% too narrow, by our tests, and can be under half the real one."], "on_the_method": {"known_error": "This sort of defect wasn't checked systematically, but donors' levels deeper than 0.1 eV were 0.3 eV from measured ones on average, and anion vacancies' 0.5 eV."}}, "run_times": {"this_property": ["Our DFT code, r²SCAN single point (13 atoms, 4×4×4 k-mesh): 12 s on 4 vCPUs (Intel Xeon).", "Our DFT code, HSE06 single point with band energies (13 atoms, 108 k-points, bands at 2 k-points): 93 s on 16 vCPUs (Intel Xeon).", "Our DFT code, r²SCAN single point with band energies (13 atoms, 108 k-points, bands at 4 k-points): 18 s on 4 vCPUs (Intel Xeon).", "Our DFT code, r²SCAN DFPT Γ-point phonons, permittivity and Born charges with their ground state (13 atoms, 128 k-points, further k-points of its own for the field's response): 52 s on 16 vCPUs (AMD EPYC).", "pydefect, finite-size charge corrections, 30 runs: 1 to 4 s each on 4 vCPUs, summing to 69 s.", "Its runs, timed or not, include those on the perfect crystal, and the semilocal search for the defect's structures."]}}